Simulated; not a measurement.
{"formula": "Gd5Mo2O12", "space_group": "P1", "property": "electronic permittivity and Born charges", "method": {"name": "HSE06 perturbation theory, with the ions held, on the structure from r²SCAN+U (U = 2.7 eV on Mo), in its magnetic order", "program": "dft", "known_error": "In our tests of HSE06 on 15 magnetic insulators, beside four in which it gave no value or didn't finish, the electronic permittivity was typically 6% from the measured one, and no crystal's mean error was much over 10%, except in two compounds of Eu, whose values were 20 and 51% too high, but no tested crystal had a moment on a 4d or 5d metal."}, "notes": ["The indices and the reflectance, at normal incidence, hold well below the gap and above the vibrations, and the polarisability is by Clausius and Mossotti's relation. A single permittivity is a mean over directions, and the single index and the reflectance follow from the mean electronic permittivity. The principal indices are listed lowest first, and the birefringence is their spread.", "Tensors have x along a and y in the plane of a and b, and a Born tensor is that of the atom at its site's listed position, with a row for each direction of the field. An element's sites are numbered in the structure's order.", "The structure's stability wasn't tested in HSE06.", "The remaining notes are on the crystal's structure and ground state.", "The gap in r²SCAN+U may be too narrow, but a U on Mo or W can also open a gap in a crystal that is really a metal.", "r²SCAN+U can choose the wrong magnetic order, or give one to a crystal that really has none.", "With a U, an order of the d orbitals can distort a crystal far more than it really does."], "caution": "Some of these results are doubtful; see the notes after them.", "structure": {"cell": {"a": 5.845, "b": 6.864, "c": 7.565, "alpha": 106.05, "beta": 90.11, "gamma": 115.11}, "sites": [["Gd", "1a", 0, 0, 0], ["Gd", "1a", 0.0005, 0.9864, 0.4656], ["Gd", "1a", 0.3074, 0.6113, 0.1365], ["Gd", "1a", 0.6128, 0.2226, 0.2793], ["Gd", "1a", 0.6225, 0.2349, 0.8144], ["Mo", "1a", 0.0944, 0.6101, 0.6397], ["Mo", "1a", 0.5468, 0.6109, 0.6338], ["O", "1a", 0.2115, 0.9195, 0.2139], ["O", "1a", 0.214, 0.9248, 0.7174], ["O", "1a", 0.3116, 0.6107, 0.8372], ["O", "1a", 0.3201, 0.6096, 0.4409], ["O", "1a", 0.4036, 0.2975, 0.06], ["O", "1a", 0.4081, 0.2777, 0.5603], ["O", "1a", 0.7171, 0.9235, 0.2169], ["O", "1a", 0.7402, 0.9443, 0.7242], ["O", "1a", 0.8172, 0.6109, 0.8151], ["O", "1a", 0.8228, 0.6109, 0.4552], ["O", "1a", 0.8991, 0.2955, 0.5571], ["O", "1a", 0.9042, 0.3044, 0.0663]], "relaxed_in": "r²SCAN+U (U = 2.7 eV on Mo)", "starting_structure": "a guess, made by putting other elements into another crystal's structure, and relaxing or resizing it with learned potentials"}, "values": {"electronic_permittivity": 4.6, "refractive_index": 2.14, "principal_refractive_indices": [1.986, 2.131, 2.306], "birefringence": 0.32, "reflectance_below_the_gap": 0.133, "electronic_polarisability_Å3_per_formula_unit": 34.1, "electronic_permittivity_tensor": [[5.32, 0, 0.01], [0, 4.49, 0.16], [0.01, 0.16, 3.99]], "born_charges_e": [{"site": "Gd1", "mean": 3.76, "tensor": [[3.94, -0.04, 0.03], [-0.11, 3.31, 0.56], [0.04, 0.1, 4.03]]}, {"site": "Gd2", "mean": 4.06, "tensor": [[3.7, 0.19, -0.05], [-0.03, 4.69, -0.48], [-0.05, -0.19, 3.78]]}, {"site": "Gd3", "mean": 4.41, "tensor": [[3.57, -0.02, 0.07], [0.01, 4.82, -0.01], [0, -0.02, 4.85]]}, {"site": "Gd4", "mean": 3.77, "tensor": [[3.9, -0.02, -0.1], [0.13, 3.35, 0.58], [-0.01, 0.18, 4.07]]}, {"site": "Gd5", "mean": 4.04, "tensor": [[3.76, -0.08, 0.01], [-0.03, 4.6, -0.48], [0.08, -0.21, 3.77]]}, {"site": "Mo1", "mean": 5.13, "tensor": [[5.62, -0.03, 0.08], [-0.08, 6.24, 0.87], [0.26, 1.05, 3.52]]}, {"site": "Mo2", "mean": 4.06, "tensor": [[4.14, -0.23, 0.68], [-0.2, 5.14, 0.72], [0.48, 0.87, 2.89]]}, {"site": "O1", "mean": -2.56, "tensor": [[-2.75, 0.23, 0.16], [0.12, -2.47, -0.11], [0.12, 0.03, -2.46]]}, {"site": "O2", "mean": -2.54, "tensor": [[-1.88, 0.61, 0.15], [0.04, -3.93, -0.69], [-0.04, -0.76, -1.81]]}, {"site": "O3", "mean": -1.71, "tensor": [[-0.91, -0.01, 0], [0.1, -1.19, 0.68], [-0.29, 0.65, -3.05]]}, {"site": "O4", "mean": -1.72, "tensor": [[-1.03, 0.09, -0.24], [0.07, -1.25, 0.58], [-0.19, 0.57, -2.87]]}, {"site": "O5", "mean": -2.55, "tensor": [[-2.77, 0.17, 0.16], [0.07, -2.42, -0.09], [0.1, 0.09, -2.44]]}, {"site": "O6", "mean": -2.54, "tensor": [[-2.0, 0.54, -0.06], [-0.2, -3.66, -0.42], [-0.21, -0.67, -1.96]]}, {"site": "O7", "mean": -2.55, "tensor": [[-2.76, -0.19, -0.15], [-0.08, -2.43, -0.09], [-0.09, 0.06, -2.46]]}, {"site": "O8", "mean": -2.54, "tensor": [[-2.01, -0.41, -0.28], [0.31, -3.57, -0.65], [-0.01, -0.68, -2.03]]}, {"site": "O9", "mean": -2.7, "tensor": [[-3.95, 0.04, 0], [0.01, -2.42, -0.07], [0, -0.14, -1.75]]}, {"site": "O10", "mean": -2.7, "tensor": [[-3.93, -0.01, -0.11], [0.01, -2.4, -0.05], [-0.05, -0.11, -1.77]]}, {"site": "O11", "mean": -2.55, "tensor": [[-1.88, -0.6, -0.21], [0, -3.88, -0.75], [-0.05, -0.89, -1.87]]}, {"site": "O12", "mean": -2.57, "tensor": [[-2.76, -0.25, -0.14], [-0.15, -2.51, -0.09], [-0.08, 0.05, -2.43]]}]}, "ground_state": {"method": "r²SCAN+U", "program": "dft", "energy_above_hull_meV_per_atom": 0, "magnetic_order": "ferrimagnetic", "kind_of_order_is_decided_in_this_method": false}, "notes_on_the_results": {"notes": ["Where the gap without exact exchange is narrow or closed, as it is here, HSE06's electronic permittivity can be far off.", "The remaining notes are on the crystal's structure and ground state.", "The crystal's structure is within 0.1 Å of space group C2.", "The crystal's relaxation began in space group C2/m with 19 atoms in the primitive cell, and didn't keep that symmetry.", "The magnetic order is undecided, since the lowest states are too close to rank with confidence.", "Against the structure on which the magnetic orders were first compared, the lowest one's relaxation strains the crystal by up to 3.3% and shifts atoms by up to 0.13 Å.", "A U works against bonds between atoms of Mo or W, and favours moments in their place. In this crystal, atoms of Mo or W have moments, and their polyhedra share edges or faces. Not all such neighbours really bond. But if these do, their moments, their couplings and the gap may be false, and a form with shorter bonds may be more stable. An oxide may also seem much more stable than it is: of 36 with such moments, the U lowered the energy above the hull in 28, and by over 100 meV per atom in 11."]}, "run_times": {"this_property": ["HSE06 single point (19 atoms, 18 k-points, spin-polarised): 5.7 min on 16 vCPUs (AMD EPYC).", "HSE06 DFPT permittivity and Born charges with their ground state (19 atoms, 18 k-points, further k-points of its own for the field's response, spin-polarised): 8.6 min on 32 vCPUs (AMD EPYC).", "Together these used 6.1 vCPU-hours."]}}